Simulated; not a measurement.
{"formula": "SrPdZnGa", "space_group": "R3m", "property": "electric field gradients and quadrupole couplings", "method": {"name": "r²SCAN", "program": "our DFT code", "known_error": "In our tests on 74 crystals, 83 quadrupole couplings of various elements lay typically 10% from the measured ones, and within 25% four times in five, though small ones can be far off."}, "notes": ["The gradients are for atoms at rest. Vzz is the tensor's principal value of largest size. A coupling is the size of eQVzz/h, for the isotope's tabulated quadrupole moment Q (Stone, IAEA, INDC(NDS)-0833, 2021).", "The gradient at Pd is what is left of large parts that cancel. In our repeats of gradients over 0.3 × 10²¹ V/m² that passed our other checks, our DFT code's and VASP's sizes differed by over a quarter at 3 of 36 sites of Pd and 12 of 55 of Pt."], "caution": "Some of these results are doubtful; see the notes after them.", "values": {"sites": {"Sr": {"Vzz_1e21_V_per_m2": -7.38, "asymmetry": 0.0, "isotope": "87Sr", "quadrupole_coupling_size_MHz": 54.4, "highest_NQR_line_MHz": 9.07}, "Pd": {"Vzz_1e21_V_per_m2": 11.9, "asymmetry": 0.0, "isotope": "105Pd", "quadrupole_coupling_size_MHz": 190, "highest_NQR_line_MHz": 56.9}, "Zn": {"Vzz_1e21_V_per_m2": 10.6, "asymmetry": 0.0, "isotope": "67Zn", "quadrupole_coupling_size_MHz": 31.4, "highest_NQR_line_MHz": 9.42}, "Ga": {"Vzz_1e21_V_per_m2": 1.35, "asymmetry": 0.0, "Vzz_axis": "along c", "isotope": "69Ga", "quadrupole_coupling_size_MHz": 5.57, "highest_NQR_line_MHz": 2.78}}}, "structure": {"cell": {"a": 4.385, "c": 16.42}, "sites": [["Sr", "3a", 0, 0, 0], ["Pd", "3a", 0, 0, 0.1906], ["Zn", "3a", 0, 0, 0.5205], ["Ga", "3a", 0, 0, 0.8046]], "relaxed_in": "r²SCAN", "starting_structure": "a calculated one from the Alexandria database"}, "ground_state": {"method": "r²SCAN", "program": "our DFT code", "energy_above_hull_meV_per_atom": 51, "magnetic_order": "none"}, "notes_on_the_results": {"notes": ["By Löwdin's projections, Ga's p orbital along the axis of Vzz holds 0.98 electrons, and the two across it 0.91 each on average. These counts move charge from anions to cations, so they compare only between sites with like neighbours, and to about 0.03 electron. In our tests an imbalance of under 0.2 electron followed the gradient poorly.", "At Sr, Pd and Zn, a coarser mesh of k-points may change the gradient by up to a quarter, or by 0.04 × 10²¹ V/m² where it is small."]}, "run_times": {"this_property": ["Our DFT code, r²SCAN single point with electric field gradients, 2 runs (4 atoms): 15 s (5,324 k-points) and 37 s (12,800 k-points) on 16 vCPUs (AMD EPYC).", "Our DFT code, r²SCAN single point (4 atoms, 2,560 k-points): 40 s on 4 vCPUs (AMD EPYC).", "Together these used 17 vCPU-minutes."]}}